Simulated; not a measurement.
{"material": "Sb(0001) on OsB₂(110) (ruthenium diboride structure)", "family": "metal films on borides", "design": {"metal": "Sb(0001)", "substrate": "OsB2(110)"}, "interface": "Sb(0001) on OsB₂(110) (ruthenium diboride structure)", "metal_structure": "α-arsenic", "model": "A clean film on a clean face, at 0 K. It is strained to a common cell with at least six of its atoms to a layer, and never to a smaller one or a multiple of that, even where the two lattices match, so it usually meets the face at many different sites. The work of adhesion is the work to part them, or twice the metal's surface energy if that is less. The contact angle follows from it by the Young–Dupré equation.", "method": "r²SCAN+rVV10 with PAW at 450 eV, in the DFT code. The learned potential PET-MAD searched for the face's reconstruction and the film's placing, and DFT relaxed the lowest that it found, with the ceramic's lower half held and the film's outer layers rigid. There is no dipole correction. Each material's crystal and surface energy, and an insulator's band edges, were calculated once beforehand, and aren't among this design's timed runs.", "check_against_measurements": {"summary": "The work of adhesion was compared with published wetting, mostly read at second hand (Samsonov 1973, Passerone 2006 and 2007, and others). Nearly all is of liquid drops, whose works were divided by 0.78, the median ratio of the liquids' measured tensions to the calculated surface energies. On 18 pairs, changes were 1.21 J/m² off, against 1.36 for predicting none. All 18 were calculated to wet fully, though 13 were measured at over 90°, perhaps on oxidised faces. Each value is then twice the metal's surface energy, whatever the substrate. With one disputed pair, Cu on TiB₂, the method is no better than predicting no change. The height is unchecked. Those pairs are all on TiB₂, ZrB₂ and HfB₂, so the other borides are unchecked, as are films of Sb, Bi and compounds.", "properties": {"work of adhesion": {"bar": "missed, with an error in a change of 1.21 J/m² where at most 0.45 was allowed, and 55% of signs right where 80% were needed", "least_change_taken_as_resolved": "1.3 J/m²"}}}, "warnings": ["To fit the cell, the film is strained by over 7% in one direction, far more than a thick film would hold. The work to part is that strained film's, while the metal's surface energy, which sets the contact angle and caps the work of adhesion, is the unstrained one."], "work_of_adhesion_J_per_m2": 0.6, "work_to_part_J_per_m2": 1.16, "work_to_part_before_sides_relax_J_per_m2": 1.37, "work_to_part_by_PET_MAD_J_per_m2": 0.82, "given_back_as_sides_relax_J_per_m2": {"film": 0.07, "ceramic": 0.13}, "contact_angle_degrees": 0, "metal_surface_energy_J_per_m2": 0.3, "ceramic_surface_energy_mean_of_both_faces_J_per_m2": 2.48, "first_layer_above_highest_ceramic_atom_angstrom": 2.17, "first_layer_to_nearest_ceramic_atom": {"Sb–B": {"least_angstrom": 2.5, "mean_angstrom": 2.79, "film_atoms": 8, "film_atoms_near_the_least": 5, "near_means_within_angstrom": 0.35}, "Sb–Os": {"least_angstrom": 2.71, "mean_angstrom": 2.78, "film_atoms": 8, "film_atoms_near_the_least": 8, "near_means_within_angstrom": 0.35}}, "in_the_top_angstrom_of_a_cell_of_the_bare_face": "4 B and 2 Os", "area_angstrom2": 134.0, "film_principal_strains": [0.0863, -0.0494], "angle_as_laid_between_film_shortest_in_plane_bond_and_face_shortest_repeat_degrees": 26.8, "k_mesh": [3, 2, 1], "crystals": ["OsB₂ is indexed in Pmmn, with a = 2.871 Å, b = 4.674 Å, c = 4.071 Å, as DFT relaxed it. It started from the Crystallography Open Database's entry 1510804, which PET-MAD relaxed first.", "Sb is indexed in R-3m, with a = 4.328 Å, c = 11.344 Å, as DFT relaxed it. It started from the Crystallography Open Database's entry 9009655, which PET-MAD relaxed first."], "structure_relaxed_by_PET_MAD": {"cell_angstrom": [[0.0, 8.143, 0.0], [-16.455, 0.0, 0.0], [0.0, 0.0, 30.396]], "elements": ["B", "B", "B", "B", "B", "B", "B", "B", "B", "B", "B", "B", "Os", "Os", "Os", "Os", "Os", "Os", "Os", "Os", "Os", "Os", "Os", "Os", "B", "B", "B", "B", "B", "B", "B", "B", "B", "B", "B", "B", "B", "B", "B", "B", "B", "B", "B", "B", "B", "B", "B", "B", "Os", "Os", "Os", "Os", "Os", "Os", "Os", "Os", "Os", "Os", "Os", "Os", "B", "B", "B", "B", "B", "B", "B", "B", "B", "B", "B", "B", "B", "B", "B", "B", "B", "B", "B", "B", "B", "B", "B", "B", "Os", "Os", "Os", "Os", "Os", "Os", "Os", "Os", "Os", "Os", "Os", "Os", "B", "B", "B", "B", "B", "B", "B", "B", "B", "B", "B", "B", "B", "B", "B", "B", "B", "B", "B", "B", "B", "B", "B", "B", "Os", "Os", "Os", "Os", "Os", "Os", "Os", "Os", "Os", "Os", "Os", "Os", "B", "B", "B", "B", "B", "B", "B", "B", "B", "B", "B", "B", "Sb", "Sb", "Sb", "Sb", "Sb", "Sb", "Sb", "Sb", "Sb", "Sb", "Sb", "Sb", "Sb", "Sb", "Sb", "Sb", "Sb", "Sb", "Sb", "Sb", "Sb", "Sb", "Sb", "Sb", "Sb", "Sb", "Sb", "Sb", "Sb", "Sb", "Sb", "Sb", "Sb", "Sb", "Sb", "Sb", "Sb", "Sb", "Sb", "Sb", "Sb", "Sb", "Sb", "Sb", "Sb", "Sb", "Sb", "Sb"], "positions_angstrom": [[-1.711, 1.475, 5.5], [-7.196, 1.475, 5.5], [-12.681, 1.475, 5.5], [-1.711, 5.546, 5.5], [-7.196, 5.546, 5.5], [-12.681, 5.546, 5.5], [-4.453, 2.595, 5.5], [-9.938, 2.595, 5.5], [-15.423, 2.595, 5.5], [-4.453, 6.666, 5.5], [-9.938, 6.666, 5.5], [-15.423, 6.666, 5.5], [-2.544, 3.448, 5.966], [-8.029, 3.448, 5.966], [-13.514, 3.448, 5.966], [-2.544, 7.519, 5.966], [-8.029, 7.519, 5.966], [-13.514, 7.519, 5.966], [-5.286, 0.622, 5.967], [-10.771, 0.622, 5.967], [-16.256, 0.622, 5.967], [-5.286, 4.694, 5.967], [-10.771, 4.694, 5.967], [-16.256, 4.694, 5.967], [-0.574, 2.615, 6.246], [-6.059, 2.615, 6.246], [-11.544, 2.615, 6.246], [-0.574, 6.686, 6.246], [-6.059, 6.686, 6.246], [-11.544, 6.686, 6.246], [-3.316, 1.455, 6.247], [-8.802, 1.455, 6.247], [-14.287, 1.455, 6.247], [-3.316, 5.526, 6.247], [-8.802, 5.526, 6.247], [-14.287, 5.526, 6.247], [-0.205, 1.477, 7.864], [-5.69, 1.477, 7.864], [-11.175, 1.477, 7.864], [-0.205, 5.548, 7.864], [-5.69, 5.548, 7.864], [-11.175, 5.548, 7.864], [-2.948, 2.594, 7.864], [-8.433, 2.594, 7.864], [-13.918, 2.594, 7.864], [-2.948, 6.666, 7.864], [-8.433, 6.666, 7.864], [-13.918, 6.666, 7.864], [-0.978, 3.45, 8.377], [-6.463, 3.45, 8.377], [-11.948, 3.45, 8.377], [-0.978, 7.521, 8.377], [-6.463, 7.521, 8.377], [-11.948, 7.521, 8.377], [-3.72, 0.622, 8.376], [-9.205, 0.622, 8.376], [-14.69, 0.622, 8.376], [-3.72, 4.693, 8.376], [-9.205, 4.693, 8.376], [-14.69, 4.693, 8.376], [-4.494, 2.6, 8.829], [-9.979, 2.6, 8.829], [-15.464, 2.6, 8.829], [-4.494, 6.672, 8.829], [-9.979, 6.672, 8.829], [-15.464, 6.672, 8.829], [-1.752, 1.471, 8.829], [-7.237, 1.471, 8.829], [-12.722, 1.471, 8.829], [-1.752, 5.542, 8.829], [-7.237, 5.542, 8.829], [-12.722, 5.542, 8.829], [-4.171, 1.471, 10.336], [-9.648, 1.467, 10.342], [-15.14, 1.472, 10.326], [-4.161, 5.543, 10.337], [-9.657, 5.541, 10.328], [-15.138, 5.541, 10.344], [-1.432, 2.605, 10.327], [-6.907, 2.601, 10.341], [-12.391, 2.6, 10.334], [-1.42, 6.675, 10.344], [-6.912, 6.673, 10.328], [-12.395, 6.674, 10.332], [-4.937, 3.433, 10.813], [-10.425, 3.432, 10.808], [-15.933, 3.439, 10.762], [-4.951, 7.508, 10.773], [-10.434, 7.504, 10.785], [-15.903, 7.506, 10.829], [-2.212, 0.637, 10.782], [-7.674, 0.633, 10.826], [-13.182, 0.632, 10.779], [-2.194, 4.709, 10.828], [-7.705, 4.706, 10.773], [-13.16, 4.707, 10.799], [-2.976, 2.603, 11.289], [-8.462, 2.601, 11.289], [-13.957, 2.605, 11.251], [-2.983, 6.679, 11.282], [-8.468, 6.672, 11.272], [-13.941, 6.67, 11.291], [-0.242, 1.476, 11.264], [-5.717, 1.47, 11.306], [-11.211, 1.463, 11.285], [-0.235, 5.542, 11.314], [-5.729, 5.542, 11.26], [-11.205, 5.542, 11.285], [-2.65, 1.47, 12.821], [-8.13, 1.462, 12.866], [-13.614, 1.466, 12.823], [-2.629, 5.554, 12.873], [-8.135, 5.546, 12.822], [-13.626, 5.528, 12.844], [-5.395, 2.608, 12.862], [-10.864, 2.599, 12.849], [-16.357, 2.61, 12.812], [-5.389, 6.679, 12.816], [-10.88, 6.667, 12.819], [-16.374, 6.683, 12.88], [-3.436, 3.455, 13.286], [-8.898, 3.461, 13.267], [-14.396, 3.432, 13.157], [-3.441, 7.518, 13.214], [-8.922, 7.509, 13.228], [-14.399, 7.526, 13.297], [-0.67, 0.639, 13.203], [-6.176, 0.603, 13.321], [-11.666, 0.626, 13.232], [-0.68, 4.677, 13.324], [-6.173, 4.711, 13.181], [-11.67, 4.679, 13.286], [-1.491, 2.592, 13.614], [-6.975, 2.613, 13.614], [-12.482, 2.584, 13.611], [-1.499, 6.688, 13.738], [-6.989, 6.648, 13.618], [-12.465, 6.688, 13.594], [-4.231, 1.454, 13.606], [-9.714, 1.486, 13.657], [-15.216, 1.494, 13.596], [-4.259, 5.56, 13.604], [-9.726, 5.543, 13.616], [-15.197, 5.53, 13.591], [-8.106, 12.242, 15.853], [-10.201, 8.324, 15.733], [-12.063, 12.41, 15.949], [-14.3, 8.012, 15.976], [-16.483, 12.435, 15.951], [-18.422, 8.079, 15.692], [-20.354, 12.069, 15.956], [-6.045, 8.254, 15.998], [-10.128, 10.904, 17.448], [-12.164, 6.77, 17.444], [-14.282, 10.938, 17.137], [-16.412, 6.763, 17.462], [-18.324, 10.927, 17.561], [-20.496, 6.639, 17.348], [-6.057, 10.802, 17.403], [-8.127, 6.897, 17.42], [-6.054, 5.119, 19.604], [-8.111, 9.191, 19.604], [-10.168, 5.119, 19.604], [-12.225, 9.191, 19.604], [-14.282, 5.119, 19.604], [-16.338, 9.191, 19.604], [-18.395, 5.119, 19.604], [-20.452, 9.191, 19.604], [-8.111, 11.905, 21.114], [-10.168, 7.834, 21.114], [-12.225, 11.905, 21.114], [-14.282, 7.834, 21.114], [-16.338, 11.905, 21.114], [-18.395, 7.834, 21.114], [-20.452, 11.905, 21.114], [-6.054, 7.834, 21.114], [-10.168, 10.548, 23.386], [-12.225, 6.477, 23.386], [-14.282, 10.548, 23.386], [-16.338, 6.477, 23.386], [-18.395, 10.548, 23.386], [-20.452, 6.477, 23.386], [-6.054, 10.548, 23.386], [-8.111, 6.477, 23.386], [-6.054, 5.119, 24.896], [-8.111, 9.191, 24.896], [-10.168, 5.119, 24.896], [-12.225, 9.191, 24.896], [-14.282, 5.119, 24.896], [-16.338, 9.191, 24.896], [-18.395, 5.119, 24.896], [-20.452, 9.191, 24.896]]}, "structure_relaxed_by_DFT": {"cell_angstrom": [[0.0, 8.143, 0.0], [-16.455, 0.0, 0.0], [0.0, 0.0, 30.396]], "elements": ["B", "B", "B", "B", "B", "B", "B", "B", "B", "B", "B", "B", "Os", "Os", "Os", "Os", "Os", "Os", "Os", "Os", "Os", "Os", "Os", "Os", "B", "B", "B", "B", "B", "B", "B", "B", "B", "B", "B", "B", "B", "B", "B", "B", "B", "B", "B", "B", "B", "B", "B", "B", "Os", "Os", "Os", "Os", "Os", "Os", "Os", "Os", "Os", "Os", "Os", "Os", "B", "B", "B", "B", "B", "B", "B", "B", "B", "B", "B", "B", "B", "B", "B", "B", "B", "B", "B", "B", "B", "B", "B", "B", "Os", "Os", "Os", "Os", "Os", "Os", "Os", "Os", "Os", "Os", "Os", "Os", "B", "B", "B", "B", "B", "B", "B", "B", "B", "B", "B", "B", "B", "B", "B", "B", "B", "B", "B", "B", "B", "B", "B", "B", "Os", "Os", "Os", "Os", "Os", "Os", "Os", "Os", "Os", "Os", "Os", "Os", "B", "B", "B", "B", "B", "B", "B", "B", "B", "B", "B", "B", "Sb", "Sb", "Sb", "Sb", "Sb", "Sb", "Sb", "Sb", "Sb", "Sb", "Sb", "Sb", "Sb", "Sb", "Sb", "Sb", "Sb", "Sb", "Sb", "Sb", "Sb", "Sb", "Sb", "Sb", "Sb", "Sb", "Sb", "Sb", "Sb", "Sb", "Sb", "Sb", "Sb", "Sb", "Sb", "Sb", "Sb", "Sb", "Sb", "Sb", "Sb", "Sb", "Sb", "Sb", "Sb", "Sb", "Sb", "Sb"], "positions_angstrom": [[-1.711, 1.475, 5.5], [-7.196, 1.475, 5.5], [-12.681, 1.475, 5.5], [-1.711, 5.546, 5.5], [-7.196, 5.546, 5.5], [-12.681, 5.546, 5.5], [-4.453, 2.595, 5.5], [-9.938, 2.595, 5.5], [-15.423, 2.595, 5.5], [-4.453, 6.666, 5.5], [-9.938, 6.666, 5.5], [-15.423, 6.666, 5.5], [-2.544, 3.448, 5.966], [-8.029, 3.448, 5.966], [-13.514, 3.448, 5.966], [-2.544, 7.519, 5.966], [-8.029, 7.519, 5.966], [-13.514, 7.519, 5.966], [-5.286, 0.622, 5.967], [-10.771, 0.622, 5.967], [-16.256, 0.622, 5.967], [-5.286, 4.694, 5.967], [-10.771, 4.694, 5.967], [-16.256, 4.694, 5.967], [-0.574, 2.615, 6.246], [-6.059, 2.615, 6.246], [-11.544, 2.615, 6.246], [-0.574, 6.686, 6.246], [-6.059, 6.686, 6.246], [-11.544, 6.686, 6.246], [-3.316, 1.455, 6.247], [-8.802, 1.455, 6.247], [-14.287, 1.455, 6.247], [-3.316, 5.526, 6.247], [-8.802, 5.526, 6.247], [-14.287, 5.526, 6.247], [-0.205, 1.477, 7.864], [-5.69, 1.477, 7.864], [-11.175, 1.477, 7.864], [-0.205, 5.548, 7.864], [-5.69, 5.548, 7.864], [-11.175, 5.548, 7.864], [-2.948, 2.594, 7.864], [-8.433, 2.594, 7.864], [-13.918, 2.594, 7.864], [-2.948, 6.666, 7.864], [-8.433, 6.666, 7.864], [-13.918, 6.666, 7.864], [-0.978, 3.45, 8.377], [-6.463, 3.45, 8.377], [-11.948, 3.45, 8.377], [-0.978, 7.521, 8.377], [-6.463, 7.521, 8.377], [-11.948, 7.521, 8.377], [-3.72, 0.622, 8.376], [-9.205, 0.622, 8.376], [-14.69, 0.622, 8.376], [-3.72, 4.693, 8.376], [-9.205, 4.693, 8.376], [-14.69, 4.693, 8.376], [-4.494, 2.6, 8.829], [-9.979, 2.6, 8.829], [-15.464, 2.6, 8.829], [-4.494, 6.672, 8.829], [-9.979, 6.672, 8.829], [-15.464, 6.672, 8.829], [-1.752, 1.471, 8.829], [-7.237, 1.471, 8.829], [-12.722, 1.471, 8.829], [-1.752, 5.542, 8.829], [-7.237, 5.542, 8.829], [-12.722, 5.542, 8.829], [-4.185, 1.48, 10.326], [-9.653, 1.473, 10.327], [-15.149, 1.48, 10.312], [-4.167, 5.552, 10.324], [-9.669, 5.552, 10.319], [-15.147, 5.545, 10.33], [-1.445, 2.595, 10.315], [-6.914, 2.602, 10.327], [-12.396, 2.592, 10.314], [-1.428, 6.673, 10.329], [-6.917, 6.664, 10.317], [-12.407, 6.669, 10.321], [-4.945, 3.454, 10.799], [-10.433, 3.445, 10.79], [-15.949, 3.447, 10.753], [-4.958, 7.518, 10.783], [-10.449, 7.519, 10.78], [-15.91, 7.522, 10.802], [-2.225, 0.63, 10.78], [-7.672, 0.627, 10.811], [-13.186, 0.626, 10.779], [-2.194, 4.702, 10.818], [-7.712, 4.702, 10.772], [-13.163, 4.696, 10.797], [-2.989, 2.598, 11.279], [-8.464, 2.591, 11.28], [-13.96, 2.6, 11.242], [-2.979, 6.665, 11.283], [-8.475, 6.671, 11.266], [-13.953, 6.663, 11.279], [-0.249, 1.483, 11.257], [-5.724, 1.49, 11.3], [-11.209, 1.481, 11.273], [-0.238, 5.56, 11.296], [-5.731, 5.552, 11.272], [-11.211, 5.553, 11.282], [-2.652, 1.475, 12.831], [-8.139, 1.469, 12.871], [-13.62, 1.472, 12.842], [-2.643, 5.542, 12.887], [-8.141, 5.556, 12.826], [-13.63, 5.539, 12.863], [-5.405, 2.622, 12.888], [-10.879, 2.627, 12.867], [-16.36, 2.625, 12.828], [-5.396, 6.702, 12.86], [-10.891, 6.685, 12.841], [-16.383, 6.697, 12.882], [-3.431, 3.44, 13.287], [-8.913, 3.464, 13.245], [-14.41, 3.438, 13.12], [-3.441, 7.515, 13.208], [-8.936, 7.517, 13.213], [-14.396, 7.534, 13.289], [-0.676, 0.658, 13.205], [-6.173, 0.627, 13.318], [-11.676, 0.655, 13.215], [-0.675, 4.688, 13.307], [-6.187, 4.741, 13.2], [-11.67, 4.712, 13.303], [-1.494, 2.607, 13.617], [-6.987, 2.627, 13.636], [-12.488, 2.608, 13.636], [-1.5, 6.687, 13.701], [-6.995, 6.673, 13.655], [-12.474, 6.709, 13.595], [-4.234, 1.458, 13.619], [-9.724, 1.496, 13.643], [-15.213, 1.506, 13.623], [-4.26, 5.559, 13.637], [-9.73, 5.551, 13.63], [-15.205, 5.542, 13.592], [-8.052, 12.26, 15.809], [-10.152, 8.304, 15.728], [-12.106, 12.37, 15.954], [-14.327, 8.082, 15.945], [-16.476, 12.425, 15.94], [-18.468, 8.127, 15.684], [-20.407, 12.164, 15.935], [-6.089, 8.212, 15.998], [-10.108, 10.893, 17.37], [-12.167, 6.83, 17.374], [-14.305, 10.98, 17.195], [-16.446, 6.828, 17.385], [-18.377, 10.924, 17.503], [-20.476, 6.748, 17.375], [-6.059, 10.808, 17.35], [-8.168, 6.911, 17.457], [-6.056, 5.101, 19.56], [-8.113, 9.172, 19.56], [-10.17, 5.101, 19.56], [-12.227, 9.172, 19.56], [-14.284, 5.101, 19.56], [-16.341, 9.172, 19.56], [-18.398, 5.101, 19.56], [-20.455, 9.172, 19.56], [-8.113, 11.887, 21.07], [-10.17, 7.815, 21.07], [-12.227, 11.887, 21.07], [-14.284, 7.815, 21.07], [-16.341, 11.887, 21.07], [-18.398, 7.815, 21.07], [-20.455, 11.887, 21.07], [-6.056, 7.815, 21.07], [-10.17, 10.53, 23.341], [-12.227, 6.458, 23.341], [-14.284, 10.53, 23.341], [-16.341, 6.458, 23.341], [-18.398, 10.53, 23.341], [-20.455, 6.458, 23.341], [-6.056, 10.53, 23.341], [-8.113, 6.458, 23.341], [-6.056, 5.101, 24.852], [-8.113, 9.172, 24.852], [-10.17, 5.101, 24.852], [-12.227, 9.172, 24.852], [-14.284, 5.101, 24.852], [-16.341, 9.172, 24.852], [-18.398, 5.101, 24.852], [-20.455, 9.172, 24.852]]}, "work_of_adhesion_is_capped": "The calculated work to part is larger than the metal's own work of cohesion, so the work of adhesion is the latter. The work to part is the interface's, and a margin of under about 0.1 J/m² doesn't settle which would break first.", "run_times": ["search of a film's placings with PET-MAD (192 atoms): 202 s on 16 vCPUs (AMD EPYC).", "r²SCAN+rVV10 relaxation of a slab, 5 runs (48 to 192 atoms): 49 to 556 s each on 16 vCPUs (AMD EPYC, Intel Xeon)."]}